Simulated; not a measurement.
{"formula": "Cd2Ge2As3P", "space_group": "C2", "property": "point defect", "of": {"defect": "C on As's site", "site": ["As", "4c", 0.2505, 0.2608, 0.7244]}, "method": {"name": "HSE06 supercell at one k-point, with the atoms held where r²SCAN+rVV10 left them after a search in PBEsol, and corrected for its size", "program": "VASP 6.6.1, with our DFT code for the band gap and the permittivities, and pydefect 0.10.1 for the correction", "known_error": "Only two deep acceptors' levels were checked, which were 0.06 and 0.13 eV deeper than measured."}, "notes": ["Only the nearest neighbours are listed, so longer bonds may be left out.", "A shallow level's depth isn't the hybrid's own, since the model takes its mass and permittivity from the study in r²SCAN."], "caution": "Some of these results are doubtful; see the notes after them.", "values": {"host_band_gap_eV": 0.82, "stable_charges": [0, -1], "transition_levels": [{"charges": "0/-1", "above_valence_band_eV": 0.02, "below_conduction_band_eV": 0.8, "kind": "shallow acceptor"}]}, "structure": {"cell": {"a": 12.538, "b": 5.921, "c": 5.879, "beta": 117.47}, "sites": [["Cd", "4c", 0.1205, 0, 0.8608], ["Ge", "4c", 0.1236, 0.5125, 0.3781], ["As", "2a", 0, 0.2878, 0], ["As", "4c", 0.2505, 0.2608, 0.7244], ["P", "2b", 0, 0.7225, 0.5]], "relaxed_in": "r²SCAN+rVV10", "starting_structure": "a calculated one from the Open Quantum Materials Database"}, "ground_state": {"method": "r²SCAN+rVV10", "program": "our DFT code", "energy_above_hull_meV_per_atom": 2, "magnetic_order": "none"}, "notes_on_the_results": {"notes": ["Charges from +1 to −1 were calculated, in a supercell of 48 atoms whose images lie 10.9 Å apart. There, at one mean-value k-point, away from Γ, VASP relaxed nine defect structures with PBEsol, and then, with r²SCAN+rVV10, the best at each charge that the defect held. A relaxation stops, often at its first step in the second functional, once it is predicted to gain under 4 meV more in the first or 8 meV in the second, and that gain is counted. One that runs out of steps may have up to 50 meV left. The size correction (after Kumagai and Oba) uses a static permittivity of 13.7 to 14.2 by axis, from our DFT code's perturbation theory with r²SCAN. That functional gives this crystal a direct gap of only 0.45 eV, so the permittivity is a rough one, from a coarse k-mesh that avoids the points of high symmetry. Of two sites it is on the one that is lowest at a charge of −1, by 0.14 eV in PBEsol. Its other charges were started only there, and on another site its levels may differ.", "VASP then ran HSE06 on two of the defect's structures and on the perfect cell, with the atoms held. Those are the states that were stable in r²SCAN or might become so, and the hybrid hasn't tested any other charge. The valence-band top is the perfect cell's highest level, moved by r²SCAN's step from its k-point to the true top, and the gap of 0.8 eV is HSE06's by our DFT code.", "As the Fermi level rises through the gap, the defect's charge goes from 0 to −1. (0/−1) is shallow: no deeper state of its hole was found, and a hydrogen-like model with a calculated band mass of 0.23 free-electron masses binds it by roughly 0.016 eV. No positive state was found to be stable in the gap.", "Counting from the valence-band top, the study from r²SCAN+rVV10's energies, in the same gap, has (0/−1) shallow, about 0.016 eV from the valence-band top by a hydrogen-like model.", "At a charge of −1, it has 2 Ge at 1.96 Å and 2 Cd at 2.27 Å, where As had 2 Ge at 2.43 Å and 2 Cd at 2.63 Å.", "In HSE06 some of the charge is in a band at a charge of 0, so that state is left out.", "These further numbers aren't settled. A state at a charge of 0 isn't counted, since some of the charge is in a band. If it is counted, then by HSE06's own states, at 0 and −1, (0/−1) lies 0.02 eV above the valence-band top. The energy of so spread a hole depends on the cell. At its one k-point, the perfect crystal's highest filled level lies 0.25 eV below the valence-band top, and the hole gains up to 0.11 eV by exchange with itself.", "The remaining notes are on the crystal's structure and ground state.", "In r²SCAN+rVV10, a gap as narrow as this crystal's is often half the real one, or less."]}, "run_times": {"this_property": ["Our DFT code, r²SCAN single point, 2 runs (8 atoms): 12 s (48 k-points) and 16 s (200 k-points) on 4 vCPUs (Intel Xeon 6975P-C).", "Our DFT code, r²SCAN single point with band energies, 3 runs (8 atoms): from 11 s (135 k-points, bands at 5 k-points) to 31 s (135 k-points, bands at 172 k-points) on 4 vCPUs, summing to 60 s.", "Our DFT code, HSE06 single point with band energies (8 atoms, 75 k-points, bands at 2 k-points): 69 s on 16 vCPUs (AMD EPYC).", "Our DFT code, r²SCAN DFPT permittivity and Born charges with their ground state (8 atoms, 50 k-points): 1.9 min on 16 vCPUs (AMD EPYC).", "Our DFT code, r²SCAN DFPT Γ-point phonons with their ground state (8 atoms, 50 k-points): 13 min on 16 vCPUs (AMD EPYC).", "pydefect, finite-size charge corrections, 9 runs: 2 to 3 s each on 4 vCPUs, summing to 20 s.", "Its runs, timed or not, include those on the perfect crystal, and the semilocal search for the defect's structures."]}}